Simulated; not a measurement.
{"formula": "Ge2TeSe", "space_group": "Pm", "property": "Seebeck coefficient against doping and temperature", "of": {"carriers": "holes"}, "method": {"name": "Boltzmann equation at a constant relaxation time, on r²SCAN's bands with spin–orbit coupling and without rVV10", "program": "The DFT code and BoltzTraP2 26.3.1", "known_error": "In our tests on six undoped semimetals at 300 K, it had the wrong sign in four, and missed the measured coefficients by 9 to 177 μV/K. In later tests with the DFT code on ScAs and WSi₂, whose bands overlap by over 1 eV, it had the right signs, and missed their small coefficients by up to 7 μV/K. In our tests on 18 doped crystals with gaps under 1 eV in r²SCAN, it missed 76 measured coefficients by 24 μV/K in the median, and nine in ten by under 100."}, "notes": ["BoltzTraP2 interpolated the bands from 629 k-points that symmetry leaves distinct, and misses further points near the edges by about 4 meV.", "The undoped values hang on the gap, and the coefficient above all on the assumption that electrons and holes have the same relaxation time.", "Each mass is that of one parabolic band with as many holes and the same conductivity or Seebeck coefficient. Those are of the holes alone, and count the undoped crystal's own among them.", "The values without an axis are for grains of all orientations side by side. In so low a symmetry the axes are the conductivity's principal ones, which are found anew at each doping and temperature.", "While one sign of carrier conducts, the coefficient depends on how the relaxation time changes with energy, and not on its length. The second set of values has scattering in proportion to the density of states, which in doped crystals missed measurements by more, nearly always falling short, and sometimes had the wrong sign.", "Doping only moves the Fermi level in the static crystal's bands, which is crude at 10²¹ per cm³. Phonon drag and polarons are left out, and whether the crystal can be so doped or so heated isn't calculated."], "caution": "Some of these results are doubtful; see the notes after them.", "structure": {"cell": {"a": 4.276, "b": 4.045, "c": 5.91, "beta": 94.32}, "sites": [["Ge", "1a", 0, 0, 0], ["Ge", "1b", 0.4645, 0.5, 0.4688], ["Te", "1a", 0.9223, 0, 0.5162], ["Se", "1b", 0.3965, 0.5, 0.03]], "relaxed_in": "r²SCAN+rVV10", "starting_structure": "an ordered model of a disordered alloy, made by putting other elements into a structure from the Materials Project or the Crystallography Open Database and relaxing it with the learned potential PET-OMat"}, "values": {"net_doping_per_cm3": [1e+18, 1e+19, 1e+20, 1e+21], "seebeck_coefficient_microvolt_per_K": {"300 K": [85, 134, 100, 36], "600 K": [56, 157, 173, 69], "900 K": [57, 96, 205, 100]}, "seebeck_coefficient_with_scattering_by_density_of_states_microvolt_per_K": {"300 K": [75, 34, -7, 13], "600 K": [46, 52, 15, 26], "900 K": [25, 31, 37, 35]}, "seebeck_coefficient_by_axis_microvolt_per_K": {"best conducting": {"300 K": [104, 158, 102, 32], "600 K": [135, 213, 176, 61], "900 K": [112, 147, 211, 87]}, "second": {"300 K": [162, 109, 100, 37], "600 K": [-4, 135, 177, 72], "900 K": [14, 59, 206, 103]}, "third": {"300 K": [-18, 120, 91, 47], "600 K": [9, 79, 158, 88], "900 K": [13, 44, 187, 130]}}, "conductivity_over_relaxation_time_1e18_per_ohm_m_s": {"300 K": [0.45, 1.8, 13, 89], "600 K": [1.9, 2.4, 12, 86], "900 K": [5.1, 5.3, 12, 82]}, "conductivity_over_relaxation_time_by_axis_1e18_per_ohm_m_s": {"best conducting": {"300 K": [0.49, 2.4, 21, 140], "600 K": [2.3, 3.3, 19, 130], "900 K": [6.7, 7.2, 18, 120]}, "second": {"300 K": [0.44, 1.8, 11, 82], "600 K": [1.8, 2.1, 10, 79], "900 K": [4.9, 5.0, 10, 76]}, "third": {"300 K": [0.41, 1.1, 6.6, 46], "600 K": [1.6, 1.7, 6.4, 46], "900 K": [3.5, 3.6, 6.6, 47]}}, "undoped_seebeck_coefficient_microvolt_per_K": {"300 K": 7, "600 K": 41, "900 K": 52}, "undoped_seebeck_coefficient_with_scattering_by_density_of_states_microvolt_per_K": {"300 K": 56, "600 K": 44, "900 K": 24}, "undoped_seebeck_coefficient_by_axis_microvolt_per_K": {"best conducting": {"300 K": -96, "600 K": 121, "900 K": 107}, "second": {"300 K": 44, "600 K": -24, "900 K": 9}, "third": {"300 K": 93, "600 K": 2, "900 K": 9}}, "undoped_conductivity_over_relaxation_time_1e18_per_ohm_m_s": {"300 K": 0.4, "600 K": 1.9, "900 K": 5.0}, "undoped_conductivity_over_relaxation_time_by_axis_1e18_per_ohm_m_s": {"best conducting": {"300 K": 0.45, "600 K": 2.3, "900 K": 6.7}, "second": {"300 K": 0.4, "600 K": 1.9, "900 K": 4.9}, "third": {"300 K": 0.35, "600 K": 1.5, "900 K": 3.5}}, "undoped_carriers_of_each_sign_per_cm3": {"300 K": 1.1e+18, "600 K": 7.4e+18, "900 K": 2.4e+19}, "fermi_level_below_the_valence_band_top_eV": {"300 K": [0.01, 0.09, 0.22, 0.45], "600 K": [0.01, 0.05, 0.18, 0.43], "900 K": [0.01, 0.02, 0.14, 0.42]}, "conductivity_mass_in_electron_masses": {"300 K": [0.14, 0.16, 0.22, 0.32], "600 K": [0.19, 0.2, 0.24, 0.33], "900 K": [0.24, 0.24, 0.26, 0.34]}, "seebeck_mass_in_electron_masses": {"300 K": [0.17, 0.25, 0.77, 1.2], "600 K": [0.45, 0.49, 0.83, 1.2], "900 K": [0.77, 0.79, 0.93, 1.2]}, "highest_power_factor_over_relaxation_time_1e10_W_per_m_K2_s": {"300 K": 16, "600 K": 49, "900 K": 86}, "doping_at_that_power_factor_per_cm3": {"300 K": 3e+20, "600 K": 4e+20, "900 K": 6e+20}, "seebeck_coefficient_at_that_power_factor_microvolt_per_K": {"300 K": 73, "600 K": 111, "900 K": 128}, "with_a_coefficient_of_at_least_100_microvolt_per_K": {"highest_power_factor_over_relaxation_time_1e10_W_per_m_K2_s": {"300 K": 13}, "doping_at_that_power_factor_per_cm3": {"300 K": 1e+20}, "seebeck_coefficient_at_that_power_factor_microvolt_per_K": {"300 K": 100}}, "gap_of_these_bands_eV": 0.02}, "ground_state": {"method": "r²SCAN+rVV10", "program": "dft", "energy_above_hull_meV_per_atom": 58, "magnetic_order": "none"}, "notes_on_the_results": {"notes": ["The undoped crystal's own electrons and holes change the coefficient by 10 μV/K or more up to 10¹⁸ per cm³ at 300 K, up to 10¹⁹ at 600 K and up to 10²⁰ at 900 K, and the second set's often at heavier doping and lower temperature too. Those values hang on the gap, and on giving electrons and holes the same relaxation time. r²SCAN usually makes a gap too narrow. HSE06 gives these bands a gap of 0.11 eV.", "The bands have a gap of 0.02 eV, against a gap or overlap of under 0.05 eV without spin–orbit coupling. A narrow gap or an overlap can change much with the method, and these results with it.", "Within 0.3 eV of their top, the valence bands have maxima at a point near k = (0.45, 0, 0.38) (2 valleys, with one spin), at a point near k = (0.46, 0, 0.38) (2 valleys, with one spin, 0.08 eV lower), at a point near k = (0.26, 0.15, −0.37) (4 valleys, with one spin, 0.20 eV lower) and at a point near k = (0, 0.44, 0.5) (2 valleys, with one spin, 0.26 eV lower). Here k is in the reciprocal axes of the conventional cell. Valleys with a barrier of under 15 meV between them count as one. Where the coupling parts the spins, a valley that is named for a point may lie beside it.", "If the real crystal has a gap, even HSE06 may leave it too narrow or closed, since the structure was relaxed without one, which can move the bonds that set it.", "The highest power factor is sought among the dopings of 10¹⁷ to 10²¹ per cm³ that give the coefficient the carriers' own sign, and leave the Fermi level within 0.5 eV of the gap. At 300 K its coefficient is under 100 μV/K in size, so the carriers' own conduction of heat would leave a poor thermoelectric.", "The remaining notes are on the crystal's structure and ground state.", "The ground state's bands, in r²SCAN+rVV10, touch or overlap only slightly, and that functional can close a real gap."]}, "run_times": {"this_property": ["r²SCAN single point, 2 runs (4 atoms): 5 s (90 k-points) and 8 s (350 k-points) on 4 vCPUs (AMD EPYC).", "r²SCAN single point with band energies, 5 runs (4 atoms, 216 k-points): from 6 s (bands at 20 k-points) to 15 s (bands at 339 k-points) on 4 vCPUs (AMD EPYC), summing to 42 s.", "r²SCAN single point with band energies (4 atoms, 216 k-points, bands at 2,024 k-points): 24 s on 16 vCPUs (AMD EPYC).", "r²SCAN+SOC single point with band energies, 3 runs (4 atoms, 200 k-points): from 12 s (bands at 108 k-points) to 30 s (bands at 291 k-points) on 16 vCPUs (AMD EPYC), summing to 62 s.", "BoltzTraP2, band interpolation and Boltzmann transport (4 atoms, 12 bands, 629 irreducible k-points): 10 s on 4 vCPUs (Intel Xeon).", "BoltzTraP2, band interpolation and search for valleys (4 atoms, 12 bands, 629 irreducible k-points): 10 s on 4 vCPUs (AMD EPYC).", "Together these used 28 vCPU-minutes."]}}